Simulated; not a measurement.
{"material": "amorphous SiO₂/largely crystalline HfO₂ with an oxide layer of 50% Ce and 50% Ga", "family": "dipole layers between amorphous silica and largely crystalline hafnia", "design": {"dopant": "Ce", "codopant": "Ga", "share": 50}, "added_cations_1e14_per_cm2": {"Ce": 3.63, "Ga": 3.63}, "method": "Learned potentials made this structure. NEP89 quenched the two films, and PET-MAD relaxed them, and then, with every mass set to 25 u, melted the middle of the stack at 5000 K, held it at 3200 K for 4.5 ps, cooled it to 1400 K in 9 ps and then to 100 K, and relaxed it. r²SCAN at 500 eV (PAW, Γ point, dipole correction) then relaxed it for up to 12 steps, towards 0.12 eV/Å. Atoms tagged 0 stayed where the potentials put them, and those tagged 2 moved as one body. The undoped stacks' and crystalline oxides' values were calculated beforehand in the DFT code, with the same PAW files. A threshold shift is the vacuum step of a blank, which is the same stack with a layer of HfO₂, less this stack's.", "check_against_measurements": "This method missed its check: for six elements, differences between mean shifts were 0.32 V off, where 0.25 was allowed and predicting no change gives 0.44. That supports a large change's direction, and not its size. The other quantities are unchecked. No measured shift was compared for Ce. No measured shift was compared for Ga.", "limits": "There is no silicon channel, gate metal or fixed charge, and the layer was put at the interface by hand. The potentials have no explicit long-range electrostatics. PET-MAD's energies favour large dipoles more than r²SCAN's do, so it probably exaggerates differences between layers. The slab's free faces can set its gap. The melt's height is fixed by an assumed volume for each oxide, which the added thickness mostly repeats.", "note": "This is one small glass. Its step scatters from glass to glass by 0.6 to 1.2 V, depending on the layer, so only the mean of many is a prediction. A state's shares are as the DFT code divides it among the atoms, and another division would give other shares.", "zero_of_the_shifts": "The blank only adds HfO₂ to HfO₂, which should shift nothing, yet its vacuum step lies 0.26 ± 0.05 V from that of the stack with no layer, for an unknown cause. So the zero of these shifts is unsure by about that much, and those from the blank were mostly more negative than the measured ones. This layer's mean shift is negative from the blank and positive from the stack with no layer, so the calculation doesn't show which way it moves a threshold.", "threshold_shift_of_all_cells_V": {"mean": -0.253, "standard_error": 0.059, "cells": 126, "mean_from_the_stack_with_no_layer": 0.024}, "r2SCAN": {"vacuum_step_hafnia_less_silica_eV": -1.449, "slab_gap_eV": 1.415, "highest_filled_state_shares": {"Si": 0.0, "O": 0.95, "Hf": 0.04, "Ga": 0.01, "Ce": 0.0}, "lowest_empty_state_shares": {"Si": 0.0, "O": 0.03, "Hf": 0.0, "Ga": 0.0, "Ce": 0.97}, "threshold_shift_V": -0.572, "largest_force_left_eV_per_angstrom": 0.079, "dopants": {"Ce": {"effective_coordination_number": 5.06, "oxygen_bond_angstrom": 2.222, "share_of_its_oxygens_on_Si": 0.39, "share_of_its_oxygens_on_Hf": 0.61}, "Ga": {"effective_coordination_number": 4.13, "oxygen_bond_angstrom": 1.866, "share_of_its_oxygens_on_Si": 0.47, "share_of_its_oxygens_on_Hf": 0.4}}, "Si_O_Si_bridges": 39, "oxygens_on_one_Si": 18, "O_O_bonds": 0}, "structure_from_the_learned_potentials": {"cell_angstrom": [10.5, 10.5, 29.0], "elements": "Si O O Si O O Si O O O O O O O O O O O Si Si O Si O O O O Si Si O O Si O O Si Si O Si O Si Si O O O O Si Si O O O O O O O Si Si O O O Si Si Si O O Si O O O Si O O O Si O Hf Hf O Hf O O O Hf O O Hf O O O O O O Hf Hf Hf O O O O Hf O Hf Hf O O Hf Hf O O Hf O Hf Hf O Hf O Hf O Hf O O O O O Hf O O Hf O O O Hf O O O O O O O O O O O Hf O Hf O O O O O O Ga O Ga O Ga O Ce O Ce O Ce O Ga Ce O O", "tags": "1101100101110010011011110110010001000101000001111001001000110110100010101112221221122122211212112222111212211222211211112211221211212112212211121111111111111111111111", "positions_angstrom": [[6.059, 2.515, 16.323], [3.737, 6.868, 9.846], [6.627, 9.704, 5.619], [0.779, 5.348, 12.069], [5.382, 5.912, 11.552], [6.718, 4.893, 7.813], [4.509, 2.993, 8.526], [5.888, 2.916, 9.368], [7.6, 8.615, 7.911], [10.08, 6.2, 12.703], [6.356, 3.52, 12.517], [7.806, 10.465, 10.153], [5.556, 5.339, 5.476], [1.045, 4.351, 6.137], [4.153, 9.875, 10.092], [8.348, 3.036, 8.476], [1.243, 9.675, 5.75], [7.445, 4.731, 10.428], [0.564, 9.504, 12.296], [0.204, 8.68, 6.526], [3.319, 0.218, 15.998], [9.266, 0.683, 10.661], [1.716, 1.764, 13.814], [0.745, 8.511, 10.963], [4.457, 6.346, 7.595], [1.062, 4.103, 13.09], [5.009, 7.316, 10.755], [7.862, 9.688, 6.696], [9.864, 2.401, 6.439], [0.219, 8.733, 13.692], [4.021, 10.445, 8.636], [7.293, 3.114, 6.028], [2.915, 6.08, 5.503], [0.539, 3.102, 10.121], [3.371, 5.82, 8.658], [4.822, 3.277, 6.947], [7.117, 3.914, 9.057], [9.648, 2.28, 10.581], [1.555, 5.878, 6.392], [6.72, 4.962, 11.905], [3.652, 4.265, 9.076], [3.831, 10.454, 5.515], [1.917, 5.953, 7.973], [3.85, 1.557, 8.725], [6.113, 4.17, 6.474], [2.058, 2.862, 12.687], [6.322, 8.054, 10.14], [1.984, 10.226, 12.33], [9.722, 10.489, 12.084], [1.891, 1.73, 6.368], [5.171, 9.845, 7.654], [1.717, 2.49, 11.104], [8.015, 0.734, 7.185], [0.844, 2.901, 6.873], [6.92, 9.234, 16.301], [9.223, 9.119, 6.018], [2.683, 10.059, 7.8], [0.941, 3.118, 8.486], [10.403, 8.956, 9.666], [7.588, 8.889, 9.545], [2.395, 0.167, 6.314], [5.484, 1.56, 17.586], [6.05, 9.297, 14.946], [8.362, 2.306, 7.005], [10.349, 0.088, 9.651], [4.749, 7.971, 5.597], [0.517, 7.113, 6.135], [4.431, 6.442, 5.981], [8.988, 8.2, 9.984], [0.293, 8.938, 8.134], [0.426, 4.674, 10.606], [5.069, 9.499, 6.055], [10.366, 1.986, 17.919], [6.416, 1.97, 19.422], [9.419, 0.054, 17.834], [3.732, 9.017, 21.705], [4.85, 7.269, 21.993], [6.215, 0.266, 23.466], [10.158, 6.862, 15.73], [3.731, 5.522, 21.705], [4.848, 0.268, 21.991], [8.48, 8.954, 18.587], [5.628, 1.784, 14.919], [7.513, 9.011, 23.094], [3.732, 2.02, 21.703], [2.355, 7.183, 19.856], [8.983, 5.515, 21.705], [6.259, 2.012, 21.507], [8.658, 0.262, 23.516], [5.181, 3.84, 16.51], [8.981, 7.136, 17.921], [2.265, 9.016, 23.098], [1.127, 5.503, 19.481], [3.408, 3.77, 23.517], [2.343, 3.834, 19.486], [4.829, 5.793, 18.119], [8.657, 3.76, 23.515], [4.847, 3.77, 21.991], [8.662, 7.264, 23.522], [7.51, 2.011, 23.092], [3.893, 0.184, 18.024], [4.415, 8.193, 12.005], [2.225, 6.598, 15.071], [2.262, 2.018, 23.093], [1.023, 5.34, 16.159], [0.966, 3.768, 23.467], [8.984, 9.011, 21.704], [1.312, 8.916, 19.433], [5.072, 3.693, 19.704], [10.102, 7.263, 21.997], [10.098, 3.763, 21.992], [1.013, 9.006, 21.514], [7.513, 5.512, 23.094], [10.456, 0.162, 19.799], [6.68, 9.024, 19.465], [3.414, 7.27, 23.524], [1.275, 2.024, 19.428], [7.64, 3.586, 19.34], [2.425, 0.177, 19.463], [5.157, 0.217, 19.812], [6.261, 9.01, 21.51], [6.22, 7.264, 23.467], [3.651, 4.078, 17.824], [2.781, 2.002, 17.872], [6.216, 3.766, 23.465], [2.262, 5.518, 23.097], [4.635, 0.578, 12.923], [1.009, 2.012, 21.509], [7.841, 5.414, 17.633], [9.032, 3.724, 17.768], [6.26, 5.513, 21.509], [7.519, 7.059, 19.474], [1.01, 5.512, 21.511], [10.339, 3.743, 19.844], [10.335, 5.455, 17.89], [3.408, 0.269, 23.516], [8.982, 2.011, 21.701], [8.002, 10.429, 16.419], [0.971, 7.263, 23.472], [0.967, 0.268, 23.467], [7.627, 2.75, 16.674], [6.487, 5.354, 19.232], [5.106, 7.615, 19.884], [10.098, 0.262, 21.992], [7.79, 7.834, 16.242], [3.009, 8.743, 17.85], [3.377, 8.731, 14.322], [7.793, 0.63, 19.179], [7.458, 5.914, 13.011], [0.245, 8.738, 17.699], [4.574, 10.321, 14.652], [0.377, 0.12, 16.088], [3.776, 7.215, 18.652], [3.587, 3.375, 12.872], [3.67, 9.938, 11.819], [2.489, 3.881, 16.057], [1.362, 2.021, 15.865], [10.303, 3.744, 15.984], [8.867, 7.194, 14.053], [5.832, 9.257, 17.591], [3.629, 6.661, 13.54], [10.306, 7.222, 19.828], [5.103, 2.42, 13.223], [1.594, 8.836, 15.661], [2.173, 6.203, 12.142], [2.328, 5.752, 17.735]]}, "structure_after_r2SCAN": {"cell_angstrom": [10.5, 10.5, 29.0], "elements": "Si O O Si O O Si O O O O O O O O O O O Si Si O Si O O O O Si Si O O Si O O Si Si O Si O Si Si O O O O Si Si O O O O O O O Si Si O O O Si Si Si O O Si O O O Si O O O Si O Hf Hf O Hf O O O Hf O O Hf O O O O O O Hf Hf Hf O O O O Hf O Hf Hf O O Hf Hf O O Hf O Hf Hf O Hf O Hf O Hf O O O O O Hf O O Hf O O O Hf O O O O O O O O O O O Hf O Hf O O O O O O Ga O Ga O Ga O Ce O Ce O Ce O Ga Ce O O", "tags": "1101100101110010011011110110010001000101000001111001001000110110100010101112221221122122211212112222111212211222211211112211221211212112212211121111111111111111111111", "positions_angstrom": [[6.048, 2.226, 16.244], [3.732, 6.871, 9.834], [6.627, 9.704, 5.619], [0.745, 5.346, 11.988], [5.366, 5.836, 11.484], [6.718, 4.893, 7.813], [4.509, 2.993, 8.526], [5.886, 2.921, 9.369], [7.6, 8.615, 7.911], [9.998, 6.155, 12.575], [6.292, 3.421, 12.458], [7.788, 10.448, 10.172], [5.556, 5.339, 5.476], [1.045, 4.351, 6.137], [4.137, 9.831, 10.071], [8.348, 3.036, 8.476], [1.243, 9.675, 5.75], [7.465, 4.7, 10.436], [0.532, 9.441, 12.289], [0.204, 8.68, 6.526], [3.259, -0.003, 15.85], [9.248, 0.669, 10.669], [1.597, 1.733, 13.699], [0.75, 8.504, 10.93], [4.457, 6.346, 7.595], [1.085, 4.144, 13.054], [5.022, 7.269, 10.728], [7.862, 9.688, 6.696], [9.864, 2.401, 6.439], [0.146, 8.614, 13.642], [4.021, 10.445, 8.636], [7.293, 3.114, 6.028], [2.915, 6.08, 5.503], [0.51, 3.08, 10.096], [3.371, 5.82, 8.658], [4.822, 3.277, 6.947], [7.117, 3.914, 9.057], [9.628, 2.262, 10.592], [1.555, 5.878, 6.392], [6.674, 4.864, 11.873], [3.652, 4.265, 9.076], [3.831, 10.454, 5.515], [1.917, 5.953, 7.973], [3.85, 1.557, 8.725], [6.113, 4.17, 6.474], [2.032, 2.855, 12.643], [6.334, 8.018, 10.138], [1.977, 10.094, 12.426], [9.728, 10.462, 12.08], [1.891, 1.73, 6.368], [5.171, 9.845, 7.654], [1.707, 2.495, 11.065], [8.015, 0.734, 7.185], [0.844, 2.901, 6.873], [6.824, 8.961, 16.153], [9.223, 9.119, 6.018], [2.683, 10.059, 7.8], [0.941, 3.118, 8.486], [10.386, 8.951, 9.65], [7.58, 8.883, 9.541], [2.395, 0.167, 6.314], [5.418, 1.243, 17.439], [5.987, 9.045, 14.777], [8.362, 2.306, 7.005], [10.318, 0.08, 9.641], [4.749, 7.971, 5.597], [0.517, 7.113, 6.135], [4.431, 6.442, 5.981], [8.979, 8.192, 9.982], [0.293, 8.938, 8.134], [0.377, 4.648, 10.554], [5.069, 9.499, 6.055], [10.312, 1.713, 17.785], [6.351, 1.722, 19.264], [9.314, -0.196, 17.686], [3.608, 8.742, 21.532], [4.725, 6.994, 21.821], [6.09, -0.009, 23.294], [10.08, 6.638, 15.594], [3.606, 5.248, 21.533], [4.723, -0.007, 21.819], [8.362, 8.696, 18.41], [5.662, 1.551, 14.806], [7.388, 8.736, 22.922], [3.608, 1.745, 21.531], [2.265, 6.934, 19.71], [8.858, 5.24, 21.533], [6.134, 1.737, 21.335], [8.532, -0.013, 23.344], [5.163, 3.546, 16.43], [8.894, 6.87, 17.808], [2.14, 8.741, 22.926], [1.058, 5.263, 19.323], [3.284, 3.495, 23.345], [2.234, 3.582, 19.309], [4.752, 5.549, 17.926], [8.532, 3.485, 23.343], [4.722, 3.496, 21.819], [8.537, 6.989, 23.35], [7.385, 1.736, 22.92], [3.813, -0.076, 17.886], [4.434, 8.119, 11.991], [2.13, 6.412, 14.938], [2.137, 1.743, 22.921], [0.951, 5.095, 15.999], [0.841, 3.493, 23.295], [8.859, 8.736, 21.532], [1.211, 8.66, 19.284], [4.956, 3.424, 19.508], [9.976, 6.988, 21.824], [9.972, 3.488, 21.82], [0.888, 8.732, 21.342], [7.388, 5.238, 22.922], [10.357, -0.125, 19.629], [6.571, 8.749, 19.311], [3.289, 6.995, 23.352], [1.214, 1.744, 19.276], [7.542, 3.358, 19.275], [2.332, -0.086, 19.32], [5.064, -0.052, 19.646], [6.136, 8.735, 21.338], [6.096, 6.989, 23.295], [3.591, 3.826, 17.68], [2.722, 1.74, 17.732], [6.091, 3.492, 23.293], [2.137, 5.244, 22.925], [4.577, 0.464, 12.851], [0.884, 1.737, 21.337], [7.782, 5.137, 17.529], [9.005, 3.48, 17.746], [6.135, 5.238, 21.337], [7.418, 6.804, 19.337], [0.885, 5.237, 21.339], [10.218, 3.49, 19.653], [10.278, 5.218, 17.733], [3.283, -0.006, 23.344], [8.857, 1.736, 21.529], [7.932, 10.132, 16.239], [0.846, 6.988, 23.3], [0.842, -0.007, 23.295], [7.59, 2.419, 16.7], [6.382, 5.104, 19.088], [4.991, 7.337, 19.703], [9.973, -0.013, 21.82], [7.669, 7.543, 16.099], [2.902, 8.498, 17.684], [3.357, 8.502, 14.25], [7.721, 0.384, 19.023], [7.369, 5.788, 13.022], [0.15, 8.473, 17.543], [4.548, 10.138, 14.542], [0.325, -0.13, 15.972], [3.661, 6.946, 18.461], [3.576, 3.294, 12.872], [3.614, 9.82, 11.771], [2.426, 3.659, 15.921], [1.279, 1.796, 15.762], [10.238, 3.496, 15.886], [8.785, 7.096, 13.981], [5.736, 8.985, 17.425], [3.593, 6.534, 13.454], [10.198, 6.962, 19.656], [5.076, 2.279, 13.168], [1.511, 8.61, 15.566], [2.126, 6.211, 12.004], [2.264, 5.542, 17.576]]}, "run_times": ["melt and quench of 2 cells with the learned potential PET-MAD, 64 runs (166 atoms): 2,570 to 5,156 s each on 4 vCPUs (AMD EPYC, Intel Xeon).", "r²SCAN relaxation, 128 runs (166 atoms): 388 to 4,850 s each on 16 vCPUs (AMD EPYC, Intel Xeon).", "HSE06 single point, 4 runs (166 atoms): 879 to 1,239 s each on 16 vCPUs (AMD EPYC, Intel Xeon)."]}